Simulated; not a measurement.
{"formula": "Ca3Cu3(AsO4)4", "space_group": "C2", "property": "band gap", "method": {"name": "HSE06, without phonons or spin–orbit coupling", "program": "dft", "known_error": "In our tests on nine magnetic oxides of copper, HSE06's gap was always wider than the measured one, by 1.4 eV on average."}, "notes": ["The least direct gap is taken within one spin.", "HSE06's band edges were sought on its k-mesh, at points where the ground state's bands lie at or near their edges, and where its own levels pointed to a narrower gap. So a place that symmetry doesn't fix is usually taken from those bands, and is only rough.", "Excitations within a partly filled d shell can absorb light far below this gap.", "Coordinates of k are in the reciprocal axes of the conventional cell.", "The remaining notes are on the crystal's structure and ground state.", "r²SCAN can choose the wrong magnetic order, or give one to a crystal that really has none."], "caution": "The crystal's structure or ground state is in some doubt; see the notes after the results.", "values": {"band_gap_eV": 3.79, "gap_type": "between opposite spins", "valence_top_at": "near k = (1, 0.2, −0.5)", "conduction_bottom_at": "zone-boundary point k = (1, 0, −0.5)", "least_direct_gap_eV": 3.92, "least_direct_gap_at": "near k = (0.86, 0.47, −0.37)", "sizes_of_the_largest_moments_within_atomic_spheres_μB": {"Cu": 0.77}}, "structure": {"cell": {"a": 16.884, "b": 5.082, "c": 9.185, "beta": 116.95}, "sites": [["Ca", "2a", 0, 0, 0], ["Ca", "4c", 0.2301, 0.4949, 0.7063], ["Cu", "2b", 0, 0.5007, 0.5], ["Cu", "4c", 0.1195, 0.0185, 0.7929], ["As", "4c", 0.0955, 0.0175, 0.4335], ["As", "4c", 0.1582, 0.5065, 0.0367], ["O", "4c", 0.0032, 0.0464, 0.2528], ["O", "4c", 0.0889, 0.2273, 0.5765], ["O", "4c", 0.0967, 0.6616, 0.1079], ["O", "4c", 0.0983, 0.717, 0.5155], ["O", "4c", 0.1441, 0.6157, 0.8521], ["O", "4c", 0.1454, 0.1733, 0.0325], ["O", "4c", 0.1864, 0.1004, 0.4209], ["O", "4c", 0.2356, 0.0683, 0.8153]], "relaxed_in": "r²SCAN", "starting_structure": "a calculated one from the Open Quantum Materials Database"}, "ground_state": {"method": "r²SCAN", "program": "dft", "energy_above_hull_meV_per_atom": 29, "band_gap_eV": 1.37, "magnetic_order": "ferrimagnetic", "kind_of_order_is_decided_in_this_method": false}, "notes_on_the_results": {"notes": ["The valence top is in the majority spin, and the conduction bottom in the other.", "At their nearest, the two edges' k-points lie 0.25 Å⁻¹ apart.", "The remaining notes are on the crystal's structure and ground state.", "Another structure of this formula, a measured one (COD 2002708) in space group P2_1/c, lies 22 meV per atom below the crystal.", "The magnetic order is undecided, since the lowest states are too close to rank with confidence.", "The gap depends on the order: in r²SCAN and on the same k-points, another state, with opposed spins and no net moment, has a gap that is 0.12 eV wider."]}, "run_times": {"this_property": ["HSE06 single point with band energies (26 atoms, 30 k-points, bands at 6 k-points, spin-polarised): 2.4 min on 16 vCPUs (AMD EPYC)."]}}